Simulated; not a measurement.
{"formula": "Y3MgIr3Zn2", "space_group": "Amm2", "property": "electric field gradients and quadrupole couplings", "method": {"name": "r²SCAN", "program": "dft", "known_error": "These runs use's own PAW data, which differ from the ground state's."}, "notes": ["The gradients are for atoms at rest. Vzz is the tensor's principal value of largest size. A coupling is the size of eQVzz/h, for the isotope's tabulated quadrupole moment Q (Stone, IAEA, INDC(NDS)-0833, 2021). A site's number counts its element's sites in the structure's order.", "Spin–orbit coupling is left out, which can move the gradients at and beside Ir. In our tests it moved some heavy elements' by next to nothing, and Bi's in Bi₂Se₃ by over half."], "caution": "Some of these results are doubtful; see the notes after them.", "values": {"sites": {"Y1": {"Vzz_1e21_V_per_m2": 3.03, "asymmetry": 0.88}, "Y2": {"Vzz_1e21_V_per_m2": -2.87, "asymmetry": 0.77}, "Mg": {"Vzz_1e21_V_per_m2": -0.92, "asymmetry": 0.33, "isotope": "25Mg", "quadrupole_coupling_size_MHz": 4.41, "highest_NQR_line_MHz": 1.3}, "Ir1": {"Vzz_1e21_V_per_m2": 11.7, "asymmetry": 0.53, "Vzz_axis": "along c (towards a neighbouring Y)", "isotope": "191Ir", "quadrupole_coupling_size_MHz": 230, "highest_NQR_line_MHz": 121}, "Ir2": {"Vzz_1e21_V_per_m2": 17.8, "asymmetry": 0.37, "Vzz_axis": "along a", "isotope": "191Ir", "quadrupole_coupling_size_MHz": 351, "highest_NQR_line_MHz": 180}, "Zn": {"Vzz_1e21_V_per_m2": 2.22, "asymmetry": 0.89, "isotope": "67Zn", "quadrupole_coupling_size_MHz": 6.55, "highest_NQR_line_MHz": 1.76}}}, "structure": {"cell": {"a": 3.977, "b": 12.317, "c": 7.119}, "sites": [["Y", "2a", 0, 0, 0], ["Y", "4d", 0, 0.2087, 0.396], ["Mg", "2b", 0.5, 0, 0.3606], ["Ir", "2a", 0, 0, 0.6085], ["Ir", "4e", 0.5, 0.1671, 0.1], ["Zn", "4e", 0.5, 0.1233, 0.7188]], "relaxed_in": "r²SCAN", "starting_structure": "a calculated one from the Open Quantum Materials Database"}, "ground_state": {"method": "r²SCAN", "program": "dft", "energy_above_hull_meV_per_atom": 13, "magnetic_order": "none"}, "notes_on_the_results": {"notes": ["By Löwdin's projections in the DFT code, Ir1's d orbitals hold 8.58 electrons, and dxy + dx²−y² − (dxz + dyz)/2 − dz² is 0.00, with z along the axis of Vzz; Ir2's d orbitals hold 8.38 electrons, and dxy + dx²−y² − (dxz + dyz)/2 − dz² is +0.03, with z along the axis of Vzz. These counts move charge from anions to cations, so they compare only between sites with like neighbours, and to about 0.03 electron. A positive imbalance makes Vzz more positive, but uneven p orbitals, which aren't counted, often outweigh it.", "The gradient at Ir1 and Ir2 is less sure than the known error says.", "At Y1, Y2, Mg and Zn, a coarser mesh of k-points may change the gradient by up to a quarter, or by 0.04 × 10²¹ V/m² where it is small.", "Where the asymmetry is near 1, Vzz's sign and axis say little."]}, "run_times": {"this_property": ["r²SCAN single point with electric field gradients (9 atoms, 2,304 k-points): 4.7 min on 4 vCPUs (Intel Xeon).", "r²SCAN single point with electric field gradients on a coarser k-mesh as a check (9 atoms, 1,092 k-points): 37 s on 4 vCPUs (Intel Xeon).", "r²SCAN single point (9 atoms, 528 k-points): 57 s on 4 vCPUs (AMD EPYC).", "Together these used 25 vCPU-minutes."]}}